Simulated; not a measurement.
{"formula": "HoCo4B4", "space_group": "P4_2/nmc", "property": "relaxed structure and formation energy", "method": {"name": "r²SCAN", "program": "our DFT code", "known_error": "On magnetic metals in our tests, it missed measured formation enthalpies by 0.08 eV per atom and volumes by 2% on average. Its competing phases and elements may have used one too. Put on one zero, their energies agreed within 0.13 meV per atom in nine of ten, but about one magnetic run in fifty ended in another state."}, "notes": ["A learned potential took the relaxation's first steps, and DFT finished it. No distortion of lower symmetry was looked for, except any that an order of spins or orbitals brings, so the crystal may be unstable against one.", "The hull is built from a list of measured and predicted phases of these elements, in the same method. Most of those were relaxed by a learned potential and then loosely by DFT, which in a few left the potential's cell as it was.", "The states at the Fermi level are averaged over about 0.1 eV.", "The formation energy is relative to hcp Ho (taken without spin, though weak 5d moments would lower it by about 20 meV per atom), ferromagnetic fcc Co (lower in r²SCAN than its usual form) and α-rhombohedral B.", "A real form can lie above another if it is made at high pressure or temperature. DFT can also misrank two forms, as r²SCAN puts rutile above anatase, and hcp Co above bcc.", "Ho is calculated as trivalent, with its 4f electrons held in the core, so their moment and levels are left out. Its PAW file is pslibrary's, regenerated with an added f projector that was set by agreement with VASP.", "Holding 4f in the core leaves false steps in formation energy from one lanthanide to the next. The energy above the hull mostly cancels these steps. r²SCAN puts the magnetic metals Cr, Fe and Co too low in energy beside many of their compounds, so one that has been made can seem unstable, most of all where that element is among its competing phases. In our tests, the formation energies of CoSb, Co₂P, Zr₂Co, HfCo₂, FeGe, FeSi and Cr₃Si lay about 0.1 to 0.2 eV per atom above measured ones, but those of Pt's alloys with Cr or Fe (CrPt₃, FePt, FePt₃ and Fe₃Pt) lay about as far below. A frozen 4f shell overstates the lanthanides' contraction. In our r²SCAN tests against measured cells, insulators' volumes were typically 2% too large with Pr or Nd and 1 to 2% too small with Dy to Tm, against 0.5% too large with Y, La or Lu.", "r²SCAN can give a metal moments that are too large, or that the real one lacks, and can choose the wrong order."], "caution": "Some of these results are doubtful; see the notes after them.", "structure": {"origin_choice": 2, "cell": {"a": 4.982, "c": 6.907}, "sites": [["Ho", "2a", 0.75, 0.25, 0.75], ["Co", "8g", 0.25, 0.5044, 0.6153], ["B", "8g", 0.25, 0.0743, 0.9099]], "relaxed_in": "r²SCAN", "before_relaxation": {"source": "a calculated one from the Materials Project", "space_group": "P4_2/nmc", "origin_choice": 2, "cell": {"a": 5.003, "c": 6.974}, "sites": [["Ho", "2a", 0.75, 0.25, 0.75], ["Co", "8g", 0.25, 0.5039, 0.6128], ["B", "8g", 0.25, 0.0755, 0.908]]}}, "values": {"formation_energy_eV_per_atom": -0.447, "energy_above_hull_meV_per_atom": 8, "band_gap_eV": 0.0, "states_at_fermi_level_per_eV_per_atom": 0.35, "unenhanced_sommerfeld_coefficient_mJ_per_K2_per_mol_of_atoms": 0.83, "density_g_per_cm3": 8.6, "volume_Å3_per_atom": 9.52, "magnetic_order_without_4f_moments": "antiferromagnetic", "kind_of_order_is_decided_in_this_method": false, "net_moment_without_4f_moments_μB_per_formula_unit": 0.0, "dimensions_of_bonding": 3, "is_polar": false, "nearest_neighbours_Å": {"B–B": 1.75, "Co–B": 2.03, "Ho–Co": 2.8}, "neighbours": {"Ho": "12 Co (4 at 2.80 and 8 at 2.95 Å) and 12 B (4 at 2.85 and 8 at 2.86 Å)", "Co": "5 B (2 at 2.03, 1 at 2.07 and 2 at 2.09 Å), 4 Co (1 at 2.45, 1 at 2.53 and 2 at 2.54 Å) and 3 Ho (1 at 2.80 and 2 at 2.95 Å)", "B": "1 B at 1.75 Å, 5 Co (2 at 2.03, 1 at 2.07 and 2 at 2.09 Å) and 3 Ho (1 at 2.85 and 2 at 2.86 Å)"}, "lowest_mixture_of_other_formulas": [{"formula": "HoCo2B2", "space_group": "I4/mmm", "share_of_atoms": 0.556, "formation_energy_eV_per_atom": -0.551, "structure_is_from": "the Materials Project"}, {"formula": "CoB", "space_group": "Pnma", "share_of_atoms": 0.444, "formation_energy_eV_per_atom": -0.287, "structure_is_from": "the Materials Project"}], "energy_above_that_mixture_meV_per_atom": -14}, "notes_on_the_results": {"notes": ["The crystal lies 8 meV per atom above another structure of this formula, one built by analogy with a form of SmCo₄B₄, in space group P4_2/n. That structure has a formation energy of −0.455 eV per atom and 9.9 Å³ per atom, and is listed with 18 atoms in its primitive cell. On its own mesh of k-points, that structure's gap is zero in r²SCAN.", "The relaxed crystal is itself among the listed phases, one from the Materials Project, and the Materials Project or the COD lists a sample in its space group.", "The magnetic order is undecided, since the lowest states are too close to rank with confidence.", "In its magnetic order, a distortion shifts atoms by up to 0.01 Å, which is averaged out in the structure that is given."]}, "run_times": {"relaxation_and_ground_state": ["The learned potential PET-OMat, first guess at the structure, which DFT may not use (18 atoms): 8 s on 4 vCPUs (AMD EPYC).", "Our DFT code, r²SCAN single point, 5 runs (18 atoms): from 13 s (256 k-points, light settings) to 46 s (256 k-points, spin-polarised, light settings) on 4 vCPUs (AMD EPYC), summing to 2.4 min.", "Our DFT code, r²SCAN single point, 11 runs (spin-polarised): from 15 s (18 atoms, 256 k-points, light settings) to 75 s (36 atoms, 256 k-points) on 16 vCPUs (AMD EPYC), summing to 6.3 min.", "Our DFT code, r²SCAN relaxation, 4 runs (spin-polarised): from 22 s (18 atoms, 216 k-points, 6 steps) to 54 s (36 atoms, 147 k-points, 5 steps) on 16 vCPUs (AMD EPYC), summing to 2.5 min.", "Our DFT code, r²SCAN single point, 7 runs (spin-polarised, light settings): from 47 s (36 atoms, 128 k-points) to 2.6 min (18 atoms, 256 k-points) on 16 vCPUs (AMD EPYC), summing to 9.9 min.", "Our DFT code, r²SCAN single point with band energies (36 atoms, 256 k-points, bands at 97 k-points, spin-polarised): 97 s on 16 vCPUs (AMD EPYC).", "Together these used 5.6 vCPU-hours."]}}